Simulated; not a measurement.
{"series": "A vacancy of O, in a stack of amorphous HfO₂ and amorphous SiO₂ between TiN(001) electrodes with 1.7 more O per nm², by its depth", "what_changes": "its depth", "about": "These values are gathered from the members' own records, and the series may have further members that aren't given here. A pair of members is compared in the methods that have both. The methods disagree on it if two put it in opposite orders, each by more than any stated margin, and it's otherwise too close to tell if one is within that margin. Signs are counted likewise. A percentage is null where the mean size is within the margin. Agreement between methods doesn't show that they're right.", "quantities": [{"quantity": "the formation energy at the electrode's Fermi level, with atoms from their elements, in eV"}, {"quantity": "the shift of the electron barrier at the nearer interface, in eV", "methods_and_checks": ["Plane-wave PAW DFT, with waves that fade out about a cutoff of 510 eV and end at 561, a shifted 2×2×1 k-mesh and 0.2 eV of Gaussian smearing, extrapolated to none. The meta-GGA r²SCAN relaxed all the atoms, and so did the screened hybrid HSE06 for a defect that was put over 3.5 Å into the oxide. The other values, with the meta-GGA LAK's and the GGA PBEsol's, are single points on r²SCAN's structures. Each functional's last run had a search for lower electronic states, and a free spin unless a note says otherwise. A hybrid gives the oxide the widest gap of these, and is the least suited to the metal. Against 10 measured barriers for electrons, in stacks with stoichiometric interfaces, HSE06 was 1.34 eV off on average (42% of their size), mostly too low. That failed our check, as it did no better between like cases than predicting no change. Against 8 measured barriers for electrons, in stacks with oxidised interfaces, HSE06 was 0.80 eV off on average (25% of their size), mostly too low. That failed our check, as it did no better between like cases than predicting no change. A defect's shift of the barrier had the measured sign in 9 of 9 cases in HSE06, as a median over sites, though 7 of those medians were under 0.1 eV. No formation energy or size of a shift was checked. The members also differ in their sites' own bonding. The cell is neutral, so any charge on the defect comes from the electrodes, whose Fermi level sets it. Every value is for this cell's 8.6 × 10¹³ defects per cm², with no correction to a lone defect. Inside the oxide that density favours smaller charges, lowers a positive defect's levels and raises a negative one's. No value has vibrations or temperature. The clean stack has fields of its own, which a charged defect feels: its bands fall towards the boundary between the oxides from both sides, by about 1.2 eV through the SiO₂. "], "members": [{"member": "2.1 Å from the electrode's outer plane at interface 1, where O181 had two Hf and one Ti", "note": "In r²SCAN N107 has left its own site and taken the O's, so the values include that move, and the vacancy is no longer at the place given.", "HSE06": 0.03, "LAK": 0.03, "r²SCAN": 0.03, "PBEsol": 0.02}, {"member": "4.5 Å from the electrode's outer plane at interface 1, in the amorphous HfO₂, where O186 had three Hf", "note": "It's only metastable here: a relaxation in which the vacancy hopped or its surroundings rebonded gave a lower formation energy, of about 5.55 eV in r²SCAN. The barrier's shift is this form's, and not the defect's in general. In r²SCAN another form is 0.08 eV higher, and at this cell's density shifts it by −0.36 eV instead of −0.04.", "HSE06": -0.05, "LAK": -0.03, "r²SCAN": -0.04}, {"member": "4.1 Å from the electrode's outer plane at interface 2, in the amorphous SiO₂, where O276 had two Si", "HSE06": 0.11, "LAK": 0.1, "r²SCAN": 0.1}, {"member": "2.0 Å from the electrode's outer plane at interface 2, where O279 had one Si and one Ti", "HSE06": 0.2, "LAK": 0.19, "r²SCAN": 0.19, "PBEsol": 0.19}], "agreement": {"margin": 0.02, "all methods": {"on_each_member's_sign": {"agree": 3, "disagree": 0, "too_close_to_tell": 1}, "on_each_pair's_order": {"agree": 6, "disagree": 0}}, "LAK against HSE06": {"on_each_member's_sign": {"agree": 4, "disagree": 0}, "on_each_pair's_order": {"agree": 6, "disagree": 0}, "mean_difference": 0.0, "mean_absolute_difference_as_percent_of_the_mean_size": 10.3, "mean_absolute_difference_in_changes_between_members_as_percent_of_their_mean_size": 12.0}, "r²SCAN against HSE06": {"on_each_member's_sign": {"agree": 4, "disagree": 0}, "on_each_pair's_order": {"agree": 6, "disagree": 0}, "mean_difference": -0.0025, "mean_absolute_difference_as_percent_of_the_mean_size": 7.7, "mean_absolute_difference_in_changes_between_members_as_percent_of_their_mean_size": 8.4}, "PBEsol against HSE06": {"on_each_member's_sign": {"agree": 1, "disagree": 0, "too_close_to_tell": 1}, "on_each_pair's_order": {"agree": 1, "disagree": 0}, "mean_difference": -0.01, "mean_absolute_difference_as_percent_of_the_mean_size": 8.7, "mean_absolute_difference_in_changes_between_members_as_percent_of_their_mean_size": 0.0}}}]}